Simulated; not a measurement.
{"formula": "NdTiO3", "space_group": "Pnma", "property": "electric field gradients and quadrupole couplings", "method": {"name": "r²SCAN+U (U = 1.4 eV on Ti)", "program": "our DFT code", "known_error": "In our tests on 74 crystals, none a known magnet or with a U, 83 quadrupole couplings lay typically 10% from the measured ones, but small ones can be far off, and in four salts with nearly degenerate d orbitals Fe's Mössbauer splittings were mostly 1.6 to 3 times too large."}, "notes": ["The gradients are for atoms at rest. Vzz is the tensor's principal value of largest size. A coupling is the size of eQVzz/h, for the isotope's tabulated quadrupole moment Q (Stone, IAEA, INDC(NDS)-0833, 2021). A site's number counts its element's sites in the structure's order.", "The gradients are those of the magnetic state, whose order, uneven filling of the orbitals or slight distortion can give a site a gradient or an asymmetry that the structure's symmetry forbids. Where it makes a site's atoms differ, the largest is given. An NQR line leaves out the hyperfine field of that order, which would split it.", "Any hyperfine field from the 4f moments of Nd is left out.", "The remaining notes are on the crystal's structure and ground state.", "Nd is calculated as trivalent, with its 4f electrons held in the core, so their moment and levels are left out. Its PAW file is pslibrary's, regenerated with an added f projector that was set by agreement with VASP.", "r²SCAN+U can choose the wrong magnetic order, or give one to a crystal that really has none.", "A U can give moments to a compound with one d electron that really has none, as it does the metal SrVO₃, and VO₂, whose ions really pair."], "caution": "The crystal's structure or ground state is in some doubt; see the notes after the results.", "structure": {"cell": {"a": 5.772, "b": 7.78, "c": 5.498}, "sites": [["Nd", "4c", 0.0661, 0.25, 0.4818], ["Ti", "4a", 0, 0, 0], ["O", "4c", 0.4742, 0.25, 0.6012], ["O", "8d", 0.1971, 0.5486, 0.7007]], "relaxed_in": "r²SCAN+U (U = 1.4 eV on Ti)", "starting_structure": "a calculated one from the Materials Project"}, "values": {"sites": {"Nd": {"Vzz_1e21_V_per_m2": null}, "Ti": {"Vzz_1e21_V_per_m2": 6.78, "asymmetry": 0.64, "Vzz_axis": "at 44° to its shortest bond (to O)", "isotope": "49Ti", "quadrupole_coupling_size_MHz": 40.5, "highest_NQR_line_MHz": 8.31}, "O1": {"Vzz_1e21_V_per_m2": -1.38, "asymmetry": 0.18, "isotope": "17O", "quadrupole_coupling_size_MHz": 0.855, "highest_NQR_line_MHz": 0.255}, "O2": {"Vzz_1e21_V_per_m2": -1.8, "asymmetry": 0.41, "isotope": "17O", "quadrupole_coupling_size_MHz": 1.12, "highest_NQR_line_MHz": 0.325}}}, "ground_state": {"method": "r²SCAN+U", "program": "our DFT code", "energy_above_hull_meV_per_atom": 0, "magnetic_order_without_4f_moments": "ferromagnetic"}, "notes_on_the_results": {"notes": ["In 10²¹ V/m², Vzz comes out as −9.95 (asymmetry 0.14) at Nd. That isn't given as a value, since the 4f electrons are frozen as a round shell, which leaves out their own gradient.", "The remaining notes are on the crystal's structure and ground state.", "The lowest calculated mixture of competing phases rests on the fitted energy of Ti, with which that metal's compounds are usually off by 0.1 eV for each of its atoms, and seldom by over 0.3. Alloys and other metal-rich compounds of Ti are left out in r²SCAN+U, and one of them might lower the mixture.", "The electrons with a U may settle in several states, and this is the lowest that a search found in this cell."]}, "run_times": {"this_property": ["Our DFT code, r²SCAN+U single point with electric field gradients (20 atoms, 160 k-points, spin-polarised): 24 s on 16 vCPUs (AMD EPYC)."]}}